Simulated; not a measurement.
{"formula": "Rb3DyTa2O8", "space_group": "P-3m1", "property": "refractive index and optical absorption", "method": {"name": "r²SCAN by independent particles, moved to HSE06's gap, without excitons, local fields, phonons or spin–orbit coupling", "program": "our DFT code", "known_error": "We have no test with 4f electrons held in the core, and in our tests on 54 other crystals with direct gaps over 1.2 eV, it missed the refractive index measured below the gap by 3% on average."}, "notes": ["The 4f electrons of Dy are held in the core, so every transition from or to them is missing, and the real crystal can absorb light below these onsets.", "The onsets share the error of HSE06's gap. In our tests on 35 oxides of early transition metals to which it gave over 4 eV, HSE06's gap was always wider than the measured one, mostly an edge of absorption, by 1.0 eV on average.", "The remaining notes are on the crystal's structure and ground state.", "Dy is calculated as trivalent, with its 4f electrons held in the core, so their moment and levels are left out. Its PAW file is pslibrary's, regenerated with an added f projector that was set by agreement with VASP.", "The gap in r²SCAN is usually too narrow, but the 4f levels that are left out, above all Pr's and Tb's, can really lie inside a wide gap, and make the real one narrower still.", "The ground state's values with spin–orbit coupling are our DFT code's without it, plus the changes that VASP finds in r²SCAN, since our DFT code can't add it with our PAW files that hold 4f electrons in the core."], "structure": {"cell": {"a": 6.191, "c": 7.91}, "sites": [["Rb", "1a", 0, 0, 0], ["Rb", "2d", "1/3", "2/3", 0.3156], ["Dy", "1b", 0, 0, 0.5], ["Ta", "2d", "1/3", "2/3", 0.7543], ["O", "2d", "1/3", "2/3", 0.9817], ["O", "6i", 0.1702, 0.8298, 0.6702]], "relaxed_in": "r²SCAN", "starting_structure": "a calculated one from the Alexandria database"}, "values": {"refractive_index_at_long_wavelengths": 1.75, "electronic_permittivity": 3.07, "refractive_index_at_589_nm": 1.78, "refractive_index_at_589_nm_by_polarisation": {"across c": 1.76, "along c": 1.81}, "birefringence_at_long_wavelengths": 0.052, "birefringence_at_589_nm": 0.055, "abbe_number": 45, "onset_of_direct_absorption_at_1_per_μm_eV": 6.21, "onset_above_band_gap_eV": 0.33, "onset_of_direct_absorption_at_10_per_μm_eV": 6.76, "direct_absorption_at_589_nm_per_μm": 0, "efficiency_of_an_ideal_solar_cell_0.5_μm_thick_by_direct_absorption_percent": 0.0}, "ground_state": {"method": "r²SCAN", "program": "our DFT code", "energy_above_hull_meV_per_atom": 21, "magnetic_order_without_4f_moments": "none"}, "notes_on_the_results": {"notes": ["Every transition is moved up by 0.90 eV, which makes the least direct gap 5.96 eV, as in HSE06. The band gap in HSE06 is 5.88 eV, and without phonons nothing is absorbed between the two.", "The transition across r²SCAN's least direct gap, at Γ, is weak: its Kane energy 2|p|²/m is 0.46 eV, as a mean over polarisations (0.70 across c and 0.00 along c). That is summed over the 2 transitions within about 0.03 eV of the lowest. The first transition at that point whose mean Kane energy is 1 eV or more lies 0.26 eV higher.", "The polarisations' onsets lie close together: their spread, from where one reaches 1 per μm to where all do, is 0.01 eV.", "Up to 13 eV, the mean ε₂, smoothed by 0.1 eV, has peaks of 5.1 at 8.2 eV and 4.2 at 10.5 eV."]}, "run_times": {"this_property": ["Our DFT code, HSE06 single point with band energies (14 atoms, 18 k-points, bands at 2 k-points): 35 s on 16 vCPUs (Intel Xeon).", "Our DFT code, r²SCAN single point with independent-particle optics (14 atoms, 100 k-points, 123 bands, k·p interpolation between the k-points): 40 s on 4 vCPUs (Intel Xeon).", "Our DFT code, r²SCAN single point with independent-particle optics (14 atoms, 100 k-points, 1 k-point for the optics, 46 empty bands): 15 s on 4 vCPUs (Intel Xeon).", "Together these used 13 vCPU-minutes."]}}